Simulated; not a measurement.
{"formula": "Y2MgFe2", "space_group": "P4/mbm", "property": "magnetic ground state among collinear orders", "method": {"name": "r²SCAN", "program": "dft", "known_error": "On metals of V to Ni other than oxides and halides in our tests, it told rightly whether a magnet has a net moment or is an antiferromagnet in 82 of 96, made strong magnets' net moments 14% too large on average, and gave moments to 13 of 22 that have no magnetic order. Its competing phases and elements may have used any of our builds. Put on one zero, their energies agreed within 0.13 meV per atom in nine of ten, but about one magnetic run in fifty ended in another state."}, "notes": ["The moments are spins alone, and a site's is that within a sphere whose radius is about 0.4 of its atom's shortest bond.", "Moments that are too large can reverse the polarisation's sign, as they do in iron.", "r²SCAN puts the magnetic metals Cr, Fe and Co too low in energy beside many of their compounds, so one that has been made can seem unstable, most of all where that element is among its competing phases.", "In our tests r²SCAN made most magnetic metals' net moments too large, a few by over half. A weak moment can be several times too large, and even a large one may not be real."], "caution": "Some of these results are doubtful; see the notes after them.", "values": {"magnetic_order": "ferromagnetic", "kind_of_order_is_decided_in_this_method": true, "net_moment_μB_per_formula_unit": 3.71, "magnetisation_T": 0.39, "site_moments_μB": {"Y": -0.27, "Mg": -0.09, "Fe": 2.63}, "spin_polarisation_at_fermi_level_percent": -11, "list_of_orders": [{"order": "parallel spins", "energy_meV_per_magnetic_atom": 0}, {"order": "spins opposed in none of the Fe–Fe pairs at 2.37 Å, half at 3.97 Å and none at 4.24 Å", "energy_meV_per_magnetic_atom": 83}, {"order": "spins opposed in none of the Fe–Fe pairs at 2.37 Å, none at 3.97 Å and half at 4.24 Å", "energy_meV_per_magnetic_atom": 116}, {"order": "spins opposed in none of the Fe–Fe pairs at 2.37 Å, all at 3.97 Å and none at 4.24 Å", "energy_meV_per_magnetic_atom": 123}, {"order": "spins opposed in all of the Fe–Fe pairs at 2.37 Å, none at 3.97 Å and half at 4.24 Å", "energy_meV_per_magnetic_atom": 363}]}, "structure": {"cell": {"a": 7.419, "c": 3.981}, "sites": [["Y", "4g", 0.1741, 0.6741, 0], ["Mg", "2b", 0, 0, 0.5], ["Fe", "4h", 0.3875, 0.8875, 0.5]], "relaxed_in": "r²SCAN", "starting_structure": "a calculated one from the Alexandria database"}, "ground_state": {"method": "r²SCAN", "program": "dft", "energy_above_hull_meV_per_atom": 114}, "notes_on_the_results": {"notes": ["By their coarse meshes of k-points, the list's energies can be several meV off.", "The polarisation is averaged over about 0.1 eV, and is negative since it favours the minority spin.", "The opposed moments on Y are too small to count in the order's name, and over 0.5 μB they would make it ferrimagnetic.", "This is the lowest state found from 13 collinear starts. The list's distances and energies, per Fe, are from rougher runs with fewer k-points, on the structure relaxed from parallel spins. With the two compared states relaxed and with the full k-points, the best other state of short period (spins opposed in none of the pairs at 2.37 Å, none at 3.97 Å and half at 4.24 Å) lies 109 meV per Fe higher. An order that turns over less often, as with two layers up and two down, or unevenly, as with one spin in four, lies closer to parallel spins, at +83 meV per Fe in the rougher runs, but isn't counted as the best other state. The list leaves out further states, from +136 up."]}}